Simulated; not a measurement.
{"material": "amorphous SiO₂/largely crystalline HfO₂ with an oxide layer of 50% Ga and 50% Yb", "family": "dipole layers between amorphous silica and largely crystalline hafnia", "design": {"dopant": "Ga", "codopant": "Yb", "share": 50}, "added_cations_1e14_per_cm2": {"Ga": 3.63, "Yb": 3.63}, "method": "Learned potentials made this structure. NEP89 quenched the two films, and PET-MAD relaxed them, and then, with every mass set to 25 u, melted the middle of the stack at 5000 K, held it at 3200 K for 4.5 ps, cooled it to 1400 K in 9 ps and then to 100 K, and relaxed it. r²SCAN in VASP at 420 eV (PAW, Γ point, dipole correction) then relaxed it for up to 12 steps, towards 0.12 eV/Å. Atoms tagged 0 stayed where the potentials put them, and those tagged 2 moved as one body. A threshold shift is the vacuum step of a blank, which is the same stack with a layer of HfO₂, less this stack's. The learned potential is poor for open 4f shells, so it melted Lu in place of Yb, and only the DFT relaxation tells the two apart. There Yb is trivalent, with its 4f electrons held in the core, so their levels are left out of the gap. Our DFT code has no PAW file of Eu, Gd or Yb with 4f in the core, so VASP calculated these cells. The undoped ones are our DFT code's.", "check_against_measurements": "This method missed its check: for six elements, differences between mean shifts were 0.32 V off, where 0.25 was allowed and predicting no change gives 0.44. That supports a large change's direction, and not its size. The other quantities are unchecked. No measured shift was compared for Ga. No measured shift was compared for Yb.", "limits": "There is no silicon channel, gate metal or fixed charge, and the layer was put at the interface by hand. The potentials have no explicit long-range electrostatics. PET-MAD's energies favour large dipoles more than r²SCAN's do, so it probably exaggerates differences between layers. The slab's free faces can set its gap. The melt's height is fixed by an assumed volume for each oxide, which the added thickness mostly repeats.", "note": "This is one small glass. Its step scatters from glass to glass by 0.6 to 1.2 V, depending on the layer, so only the mean of many is a prediction. A state's shares are of its weight inside VASP's PAW spheres, and another division would give other shares.", "zero_of_the_shifts": "The blank only adds HfO₂ to HfO₂, which should shift nothing, yet its vacuum step lies 0.26 ± 0.05 V from that of the stack with no layer, for an unknown cause. So the zero of these shifts is unsure by about that much, and those from the blank were mostly more negative than the measured ones.", "threshold_shift_of_all_cells_V": {"mean": 0.029, "standard_error": 0.077, "cells": 128, "mean_from_the_stack_with_no_layer": 0.294}, "r2SCAN": {"vacuum_step_hafnia_less_silica_eV": -1.669, "slab_gap_eV": 3.964, "highest_filled_state_shares": {"O": 0.9, "Si": 0.0, "Hf": 0.09, "Ga": 0.0, "Yb": 0.01}, "lowest_empty_state_shares": {"O": 0.36, "Si": 0.01, "Hf": 0.29, "Ga": 0.26, "Yb": 0.08}, "threshold_shift_V": -0.011, "largest_force_left_eV_per_angstrom": 0.092, "dopants": {"Ga": {"effective_coordination_number": 3.83, "oxygen_bond_angstrom": 1.847, "share_of_its_oxygens_on_Si": 0.54, "share_of_its_oxygens_on_Hf": 0.46}, "Yb": {"effective_coordination_number": 5.48, "oxygen_bond_angstrom": 2.245, "share_of_its_oxygens_on_Si": 0.15, "share_of_its_oxygens_on_Hf": 0.95}}, "Si_O_Si_bridges": 40, "oxygens_on_one_Si": 16, "O_O_bonds": 0}, "structure_from_the_learned_potentials": {"cell_angstrom": [10.5, 10.5, 29.0], "elements": "O O Si O O Si O Si Si O O O Si O O O O O O O O O O Si O O O O O Si Si O Si Si O O O O Si O O O O Si Si O Si Si Si O O Si Si O Si O O O Si O O O Si O Si O O Si O O O Si O O Hf O O O Hf O Hf O O O O O O Hf O O Hf O O O O O Hf O Hf O Hf O Hf O Hf Hf O Hf Hf Hf O Hf O O Hf O O Hf O Hf O Hf O O O O O O O O Hf Hf O Hf O O O O Hf O Hf O O O O O Ga Yb O O O O O Ga Yb Ga O Ga Yb Yb O O O O", "tags": "10111001000001111011110001100110010111100010001010000010110100100001101012122121121112211211112112221122221222212121212211221221111211122221121211111111111111111111", "positions_angstrom": [[6.836, 7.796, 11.508], [4.267, 9.809, 8.795], [3.542, 1.339, 11.576], [2.729, 0.523, 19.22], [4.971, 2.027, 11.357], [1.011, 0.326, 6.748], [6.202, 9.382, 6.875], [1.888, 3.497, 13.196], [4.406, 6.244, 7.216], [1.91, 1.123, 5.646], [3.037, 5.492, 7.607], [6.726, 3.792, 5.187], [10.164, 8.204, 6.635], [0.916, 6.182, 10.12], [1.177, 9.687, 15.347], [2.628, 2.231, 12.574], [9.656, 4.11, 10.51], [7.624, 4.59, 7.605], [2.344, 9.064, 10.392], [7.762, 2.418, 11.581], [1.801, 7.137, 15.149], [2.817, 1.116, 10.13], [8.337, 10.475, 7.865], [10.288, 6.881, 9.176], [7.386, 8.302, 8.914], [1.679, 3.877, 9.317], [8.384, 9.817, 10.908], [5.408, 3.419, 7.469], [9.9, 5.67, 8.171], [5.65, 7.448, 12.572], [6.91, 0.631, 15.036], [10.489, 1.35, 7.453], [3.357, 1.663, 6.173], [0.747, 4.591, 10.453], [8.288, 2.269, 6.533], [1.264, 4.343, 11.98], [1.904, 8.554, 12.922], [9.342, 4.186, 16.582], [7.935, 8.321, 10.458], [9.252, 4.658, 5.683], [2.946, 2.609, 7.454], [0.332, 9.541, 6.022], [5.637, 5.884, 12.935], [2.288, 4.052, 7.782], [7.985, 3.82, 6.215], [8.599, 2.178, 9.169], [8.271, 3.287, 10.281], [4.647, 9.438, 7.254], [2.784, 10.207, 9.323], [0.233, 6.815, 6.0], [1.908, 10.267, 7.972], [6.268, 4.406, 8.458], [8.918, 1.454, 7.772], [4.84, 5.424, 5.851], [1.15, 8.37, 14.315], [10.433, 8.205, 8.249], [3.69, 10.366, 12.254], [6.863, 4.057, 9.921], [7.622, 9.087, 7.528], [9.187, 7.287, 10.32], [4.16, 0.255, 6.401], [5.475, 5.844, 8.425], [9.84, 2.078, 14.171], [4.175, 7.852, 7.007], [10.364, 5.351, 6.638], [8.543, 8.26, 6.476], [1.026, 4.237, 6.781], [3.055, 8.915, 11.862], [4.221, 7.817, 11.839], [4.233, 2.712, 5.257], [0.785, 2.931, 14.36], [5.255, 3.833, 5.872], [2.702, 4.35, 14.309], [6.751, 0.708, 23.753], [1.817, 2.273, 19.734], [6.754, 4.207, 23.763], [1.5, 0.706, 23.753], [2.889, 4.052, 19.432], [2.795, 9.448, 23.384], [5.437, 0.617, 20.218], [7.714, 5.48, 19.76], [9.521, 2.455, 21.994], [3.734, 4.317, 16.678], [3.57, 9.205, 16.602], [3.037, 1.907, 16.125], [9.192, 7.707, 23.805], [6.799, 5.954, 21.801], [4.649, 4.893, 18.512], [5.663, 4.23, 20.215], [6.796, 9.457, 21.796], [1.407, 5.622, 19.56], [5.286, 2.799, 18.105], [9.682, 1.108, 15.465], [6.422, 5.92, 18.466], [6.8, 2.464, 21.799], [5.713, 8.274, 13.976], [2.741, 7.345, 16.893], [1.548, 5.952, 21.801], [2.798, 2.451, 23.387], [6.752, 7.708, 23.754], [6.577, 9.409, 19.533], [8.116, 3.548, 19.311], [8.047, 9.454, 23.379], [4.268, 9.45, 21.994], [0.134, 0.705, 22.279], [8.048, 2.453, 23.383], [1.666, 8.614, 18.135], [8.048, 5.954, 23.386], [2.796, 5.949, 23.388], [0.133, 7.704, 22.28], [3.941, 7.701, 23.811], [6.468, 2.291, 19.661], [3.946, 4.2, 23.813], [9.969, 1.18, 12.834], [5.382, 7.702, 22.283], [8.23, 8.23, 19.676], [4.27, 5.952, 22.0], [9.591, 9.509, 15.734], [1.499, 7.701, 23.756], [0.136, 4.205, 22.284], [9.604, 6.074, 18.941], [9.969, 8.345, 18.769], [9.192, 0.702, 23.804], [9.519, 9.456, 21.988], [7.066, 0.869, 13.419], [3.94, 0.696, 23.806], [1.55, 2.461, 21.8], [0.146, 1.119, 20.078], [0.424, 4.032, 20.176], [10.036, 8.313, 14.178], [5.413, 8.796, 15.915], [5.387, 4.204, 22.287], [9.647, 7.647, 16.862], [1.911, 3.575, 16.248], [6.242, 4.391, 16.011], [4.272, 2.454, 22.0], [1.546, 9.452, 21.797], [9.195, 4.202, 23.807], [5.381, 0.702, 22.281], [5.076, 8.167, 20.16], [5.027, 2.499, 16.096], [1.503, 4.204, 23.762], [3.255, 6.484, 18.777], [9.52, 5.954, 21.997], [6.264, 9.036, 17.656], [7.602, 9.727, 15.408], [7.863, 3.694, 15.626], [4.759, 5.254, 14.666], [7.166, 1.92, 16.027], [5.334, 0.438, 15.44], [1.052, 2.382, 17.76], [0.756, 7.608, 20.195], [5.271, 3.048, 14.104], [9.89, 5.805, 17.101], [9.453, 1.754, 18.44], [8.437, 0.66, 12.046], [1.251, 5.446, 17.357], [6.15, 2.404, 12.648], [2.939, 8.999, 19.968], [2.005, 0.144, 17.11], [4.581, 6.89, 16.166], [7.692, 0.796, 19.067], [8.663, 3.189, 14.071], [10.023, 10.142, 17.703]]}, "structure_after_r2SCAN": {"cell_angstrom": [10.5, 10.5, 29.0], "elements": "O O Si O O Si O Si Si O O O Si O O O O O O O O O O Si O O O O O Si Si O Si Si O O O O Si O O O O Si Si O Si Si Si O O Si Si O Si O O O Si O O O Si O Si O O Si O O O Si O O Hf O O O Hf O Hf O O O O O O Hf O O Hf O O O O O Hf O Hf O Hf O Hf O Hf Hf O Hf Hf Hf O Hf O O Hf O O Hf O Hf O Hf O O O O O O O O Hf Hf O Hf O O O O Hf O Hf O O O O O Ga Yb O O O O O Ga Yb Ga O Ga Yb Yb O O O O", "tags": "10111001000001111011110001100110010111100010001010000010110100100001101012122121121112211211112112221122221222212121212211221221111211122221121211111111111111111111", "positions_angstrom": [[6.92, 7.741, 11.481], [4.267, 9.809, 8.795], [3.584, 1.198, 11.545], [3.055, 0.232, 19.035], [5.069, 1.738, 11.286], [1.011, 0.326, 6.748], [6.202, 9.382, 6.875], [1.995, 3.427, 13.137], [4.406, 6.244, 7.216], [1.91, 1.123, 5.646], [3.037, 5.492, 7.607], [6.726, 3.792, 5.187], [10.164, 8.204, 6.635], [0.929, 6.178, 10.114], [1.349, 9.443, 15.198], [2.769, 2.201, 12.501], [9.672, 4.117, 10.503], [7.624, 4.59, 7.605], [2.335, 8.965, 10.32], [7.852, 2.371, 11.565], [1.948, 6.894, 15.086], [2.788, 1.046, 10.135], [8.337, 10.475, 7.865], [10.288, 6.881, 9.176], [7.386, 8.302, 8.914], [1.692, 3.871, 9.316], [8.471, 9.789, 10.829], [5.408, 3.419, 7.469], [9.9, 5.67, 8.171], [5.692, 7.328, 12.442], [7.1, 0.404, 14.927], [10.489, 1.35, 7.453], [3.357, 1.663, 6.173], [0.766, 4.586, 10.45], [8.288, 2.269, 6.533], [1.3, 4.282, 11.968], [1.996, 8.212, 12.802], [9.593, 3.941, 16.472], [7.978, 8.305, 10.43], [9.252, 4.658, 5.683], [2.946, 2.609, 7.454], [0.332, 9.541, 6.022], [5.655, 5.757, 12.777], [2.288, 4.052, 7.782], [7.985, 3.82, 6.215], [8.599, 2.178, 9.169], [8.292, 3.29, 10.276], [4.647, 9.438, 7.254], [2.771, 10.157, 9.309], [0.233, 6.815, 6.0], [1.908, 10.267, 7.972], [6.268, 4.406, 8.458], [8.918, 1.454, 7.772], [4.84, 5.424, 5.851], [1.28, 8.093, 14.219], [10.433, 8.205, 8.249], [3.604, 10.23, 12.248], [6.865, 4.034, 9.92], [7.622, 9.087, 7.528], [9.199, 7.247, 10.314], [4.16, 0.255, 6.401], [5.475, 5.844, 8.425], [10.038, 1.888, 14.126], [4.175, 7.852, 7.007], [10.364, 5.351, 6.638], [8.543, 8.26, 6.476], [1.026, 4.237, 6.781], [3.082, 8.762, 11.762], [4.32, 7.752, 11.649], [4.233, 2.712, 5.257], [0.964, 2.767, 14.315], [5.255, 3.833, 5.872], [2.846, 4.238, 14.252], [7.123, 0.354, 23.565], [2.154, 1.967, 19.564], [7.126, 3.854, 23.575], [1.872, 0.352, 23.566], [3.23, 3.739, 19.285], [3.168, 9.095, 23.197], [5.755, 0.28, 20.048], [8.028, 5.101, 19.596], [9.893, 2.102, 21.806], [3.971, 4.039, 16.55], [3.77, 8.943, 16.465], [3.243, 1.651, 15.974], [9.565, 7.354, 23.618], [7.171, 5.601, 21.614], [4.971, 4.593, 18.337], [5.998, 3.898, 20.041], [7.168, 9.104, 21.608], [1.759, 5.3, 19.424], [5.553, 2.511, 17.96], [9.898, 0.887, 15.401], [6.743, 5.605, 18.326], [7.172, 2.111, 21.612], [5.763, 8.131, 13.853], [2.974, 7.064, 16.772], [1.92, 5.598, 21.614], [3.17, 2.098, 23.2], [7.124, 7.355, 23.567], [6.917, 9.109, 19.354], [8.416, 3.187, 19.139], [8.42, 9.101, 23.192], [4.64, 9.097, 21.806], [0.506, 0.352, 22.092], [8.42, 2.1, 23.196], [1.956, 8.344, 18.018], [8.42, 5.601, 23.199], [3.169, 5.596, 23.201], [0.505, 7.351, 22.093], [4.313, 7.348, 23.624], [6.754, 1.959, 19.476], [4.318, 3.846, 23.626], [10.168, 1.034, 12.759], [5.754, 7.348, 22.096], [8.584, 8.035, 19.502], [4.642, 5.599, 21.813], [9.785, 9.279, 15.642], [1.872, 7.348, 23.569], [0.509, 3.852, 22.096], [9.845, 5.779, 18.808], [10.312, 8.07, 18.627], [9.565, 0.349, 23.617], [9.892, 9.102, 21.8], [7.213, 0.683, 13.318], [4.313, 0.343, 23.619], [1.922, 2.108, 21.612], [0.499, 0.782, 19.923], [0.765, 3.699, 20.002], [10.163, 8.05, 14.111], [5.589, 8.57, 15.788], [5.759, 3.851, 22.1], [9.912, 7.41, 16.749], [2.144, 3.318, 16.143], [6.429, 4.173, 15.921], [4.645, 2.101, 21.812], [1.918, 9.099, 21.61], [9.568, 3.849, 23.62], [5.754, 0.349, 22.094], [5.442, 7.834, 19.991], [5.216, 2.25, 15.973], [1.876, 3.851, 23.574], [3.556, 6.18, 18.618], [9.893, 5.601, 21.81], [6.497, 8.755, 17.502], [7.811, 9.51, 15.28], [8.065, 3.481, 15.573], [4.94, 5.031, 14.548], [7.343, 1.701, 15.901], [5.525, 0.206, 15.342], [1.331, 2.1, 17.639], [1.06, 7.242, 20.032], [5.396, 2.869, 14.016], [10.154, 5.564, 16.971], [9.763, 1.466, 18.328], [8.604, 0.62, 11.966], [1.524, 5.183, 17.24], [6.233, 2.188, 12.563], [3.324, 8.722, 19.784], [2.216, -0.128, 16.953], [4.795, 6.651, 16.032], [7.973, 0.486, 18.857], [8.853, 2.98, 14.006], [10.34, 9.873, 17.569]]}, "run_times": ["melt and quench of 2 cells with the learned potential PET-MAD, 64 runs (164 atoms): 2,583 to 5,877 s each on 4 vCPUs (AMD EPYC, Intel Xeon).", "r²SCAN relaxation in VASP, 128 runs (164 atoms): 961 to 6,635 s each on 16 vCPUs (AMD EPYC, Intel Xeon).", "HSE06 single point in VASP, 4 runs (164 atoms): 1,147 to 1,885 s each on 16 vCPUs (AMD EPYC, Intel Xeon)."]}